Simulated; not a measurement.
{"material": "Pb(111) on ZrO₂(210) (polar orthorhombic hafnia structure)", "family": "metal films on oxides and halides", "design": {"metal": "Pb(111)", "substrate": "o-ZrO2(210)"}, "interface": "Pb(111) on ZrO₂(210) (polar orthorhombic hafnia structure)", "metal_structure": "fcc", "model": "A clean film on a clean face, at 0 K. It is strained to a common cell with at least six of its atoms to a layer, and never to a smaller one or a multiple of that, even where the two lattices match, so it usually meets the face at many different sites. The work of adhesion is the work to part them, or twice the metal's surface energy if that is less. The contact angle follows from it by the Young–Dupré equation.", "method": "r²SCAN+rVV10 with PAW at 450 eV, in the DFT code. The learned potential PET-MAD searched for the face's reconstruction and the film's placing, and DFT relaxed the lowest that it found, with the ceramic's lower half held and the film's outer layers rigid. There is no dipole correction. Each material's crystal and surface energy, and an insulator's band edges, were calculated once beforehand, and aren't among this design's timed runs.", "check_against_measurements": {"summary": "The work of adhesion was compared with published wetting, mostly read at second hand (Harding 1970, Ogino 1973, Li 1992, Gladkikh 2015, and others). Nearly all is of liquid drops, whose works were divided by 0.78, the median ratio of the liquids' measured tensions to the calculated surface energies. On 46 pairs, changes were 0.73 J/m² off, against 0.84 for predicting none, but changes of substrate alone were no better than predicting none, and Fe, Co and Ni on silica came out about 1 J/m² too low. So the least change is supported only for a change of metal. A single contact angle, fitted to all pairs, does better, at 0.60. Pairs that reacted in the laboratory were left out, though some are allowed here, such as Ti on MgO. The angle was not scored, and the height and the barrier are unchecked. Three pairs that were found later, on Y₂O₃ and BaTiO₃, were missed by 0.4 to 0.6 J/m², and leave those figures nearly as they are. Only 16 of the listed crystals were compared, so the rest are unchecked, as are films of Sb, Bi and compounds.", "properties": {"work of adhesion": {"bar": "missed, with an error in a change of 0.73 J/m² where at most 0.45 was allowed, and 73% of signs right where 80% were needed", "least_change_taken_as_resolved": "0.8 J/m²"}}, "failed": {"a work of adhesion's change between two substrates": "an error in a change of 0.68 J/m², against a bar of 0.45 and 0.60 for predicting no change"}}, "known_limit": "The work to part is the strained film's, while the metal's surface energy is the unstrained one. The contact angle, the cap on the work of adhesion and any interface energy therefore mix the two, and may be biased where the strain changes the film's area by over 5%, as it does in this cell. The size of that bias wasn't calculated.", "work_of_adhesion_J_per_m2": 0.61, "work_to_part_J_per_m2": 0.61, "work_to_part_before_sides_relax_J_per_m2": 0.73, "work_to_part_by_PET_MAD_J_per_m2": 0.43, "given_back_as_sides_relax_J_per_m2": {"film": 0.04, "ceramic": 0.08}, "contact_angle_degrees": 72, "metal_surface_energy_J_per_m2": 0.47, "ceramic_surface_energy_mean_of_both_faces_J_per_m2": 1.75, "first_layer_above_highest_ceramic_atom_angstrom": 2.4, "first_layer_to_nearest_ceramic_atom": {"Pb–O": {"least_angstrom": 2.49, "mean_angstrom": 3.2, "film_atoms": 12, "film_atoms_near_the_least": 4, "near_means_within_angstrom": 0.35}, "Pb–Zr": {"least_angstrom": 3.29, "mean_angstrom": 3.71, "film_atoms": 12, "film_atoms_near_the_least": 4, "near_means_within_angstrom": 0.35}}, "in_the_top_angstrom_of_a_cell_of_the_bare_face": "4 O and 2 Zr", "area_angstrom2": 116.1, "film_principal_strains": [-0.0324, -0.0595], "angle_as_laid_between_film_shortest_in_plane_bond_and_face_shortest_repeat_degrees": 0.0, "k_mesh": [3, 2, 1], "electron_barrier_with_HSE06_edges_eV": 1.84, "ceramic_HSE06_gap_on_its_mesh_eV": 5.52, "barrier_range_over_the_middle_atoms_eV": 0.76, "barrier_definition": "The bulk's HSE06 conduction edge, lined up on the electrostatic potential at the slab's middle atoms, less the slab's r²SCAN+rVV10 Fermi level. The range is the span of those atoms' line-ups. That span is between single sites of a thin, relaxed slab, and isn't the mean's error. In 173 test designs the innermost atoms alone moved the mean by at most about 0.25 eV.", "bulk_HSE06_and_r2SCAN_edges_seconds_on_16_CPUs": 137, "crystals": ["ZrO₂ is indexed in Pca21, with a = 5.271 Å, b = 5.061 Å, c = 5.084 Å, as DFT relaxed it. It started from the Materials Project's entry mp-556605, which PET-MAD relaxed first."], "structure_relaxed_by_PET_MAD": {"cell_angstrom": [[0.0, 10.169, 0.0], [-11.413, 0.0, 0.0], [0.0, 0.0, 31.481]], "elements": ["O", "O", "Zr", "Zr", "Zr", "Zr", "O", "O", "O", "O", "O", "O", "O", "O", "O", "O", "O", "O", "Zr", "Zr", "Zr", "Zr", "O", "O", "O", "O", "Zr", "Zr", "Zr", "Zr", "O", "O", "O", "O", "O", "O", "O", "O", "O", "O", "O", "O", "Zr", "Zr", "Zr", "Zr", "O", "O", "O", "O", "Zr", "Zr", "Zr", "Zr", "O", "O", "O", "O", "O", "O", "O", "O", "O", "O", "O", "O", "Zr", "Zr", "Zr", "Zr", "O", "O", "O", "O", "Zr", "Zr", "Zr", "Zr", "O", "O", "O", "O", "O", "O", "O", "O", "O", "O", "O", "O", "Zr", "Zr", "Zr", "Zr", "O", "O", "Pb", "Pb", "Pb", "Pb", "Pb", "Pb", "Pb", "Pb", "Pb", "Pb", "Pb", "Pb", "Pb", "Pb", "Pb", "Pb", "Pb", "Pb", "Pb", "Pb", "Pb", "Pb", "Pb", "Pb", "Pb", "Pb", "Pb", "Pb", "Pb", "Pb", "Pb", "Pb", "Pb", "Pb", "Pb", "Pb", "Pb", "Pb", "Pb", "Pb", "Pb", "Pb", "Pb", "Pb", "Pb", "Pb", "Pb", "Pb"], "positions_angstrom": [[-1.14, 0.905, 5.537], [-1.14, 5.989, 5.537], [-11.19, 2.089, 6.309], [-11.19, 7.173, 6.309], [-5.427, 0.148, 6.143], [-5.427, 5.232, 6.143], [-6.975, 1.186, 5.5], [-6.975, 6.27, 5.5], [-3.834, 1.357, 6.306], [-3.834, 6.442, 6.306], [-3.708, 3.948, 6.546], [-3.708, 9.032, 6.546], [-9.582, 0.937, 6.485], [-9.582, 6.022, 6.485], [-9.53, 3.463, 6.622], [-9.53, 8.547, 6.622], [-6.193, 3.498, 6.89], [-6.193, 8.583, 6.89], [-7.883, 2.297, 6.917], [-7.883, 7.381, 6.917], [-2.206, 0.11, 7.046], [-2.206, 5.194, 7.046], [-0.918, 3.475, 7.254], [-0.918, 8.559, 7.254], [-5.745, 0.954, 7.963], [-5.745, 6.038, 7.963], [-4.341, 2.63, 7.973], [-4.341, 7.714, 7.973], [-9.827, 10.003, 8.22], [-9.827, 4.919, 8.22], [-0.275, 0.998, 8.043], [-0.275, 6.083, 8.043], [-8.247, 1.211, 8.626], [-8.247, 6.296, 8.626], [-8.144, 3.771, 8.846], [-8.144, 8.855, 8.846], [-2.832, 1.285, 8.72], [-2.832, 6.37, 8.72], [-2.765, 3.809, 9.026], [-2.765, 8.893, 9.026], [-10.61, 3.28, 9.332], [-10.61, 8.365, 9.332], [-1.084, 2.549, 9.271], [-1.084, 7.633, 9.271], [-6.64, 0.007, 9.559], [-6.64, 5.091, 9.559], [-5.507, 3.253, 9.575], [-5.507, 8.337, 9.575], [-10.089, 0.761, 10.334], [-10.096, 5.836, 10.319], [-8.908, 2.496, 10.338], [-8.915, 7.58, 10.347], [-2.998, 0.059, 10.595], [-3.003, 5.138, 10.592], [-4.9, 0.758, 10.589], [-4.903, 5.844, 10.584], [-1.356, 1.311, 10.922], [-1.36, 6.39, 10.914], [-1.26, 3.857, 11.178], [-1.26, 8.949, 11.165], [-7.384, 1.204, 11.096], [-7.385, 6.294, 11.079], [-7.283, 3.734, 11.272], [-7.273, 8.822, 11.29], [-3.806, 3.552, 11.867], [-3.803, 8.652, 11.884], [-5.65, 2.429, 11.656], [-5.649, 7.516, 11.657], [-11.157, 0.07, 11.956], [-11.158, 5.151, 11.946], [-9.776, 3.475, 11.988], [-9.79, 8.575, 11.961], [-3.162, 0.934, 12.697], [-3.193, 6.034, 12.67], [-1.894, 2.649, 12.794], [-1.903, 7.74, 12.78], [-7.586, 9.97, 12.938], [-7.625, 4.887, 12.909], [-9.312, 0.942, 13.087], [-9.345, 6.037, 13.006], [-5.958, 0.973, 13.29], [-6.004, 6.066, 13.254], [-5.942, 3.544, 13.401], [-5.907, 8.621, 13.424], [-0.387, 1.408, 13.368], [-0.419, 6.477, 13.346], [-0.296, 3.887, 13.639], [-0.306, 8.964, 13.608], [-8.502, 3.771, 14.423], [-8.469, 8.758, 14.375], [-10.111, 2.657, 13.848], [-10.146, 7.729, 13.826], [-4.33, 9.794, 13.687], [-4.374, 4.738, 13.652], [-2.941, 3.445, 14.369], [-2.929, 8.484, 14.392], [-7.765, 11.269, 17.142], [-10.6, 13.001, 17.249], [-2.061, 11.304, 17.144], [-4.935, 12.891, 16.678], [-7.804, 14.604, 16.68], [-10.508, 16.476, 16.797], [-1.865, 14.662, 16.267], [-4.814, 16.253, 16.649], [-7.614, 7.92, 16.469], [-10.634, 9.66, 16.866], [-2.092, 7.943, 16.612], [-4.857, 9.576, 17.113], [-6.472, 9.476, 19.94], [-9.361, 11.241, 20.041], [-0.774, 9.53, 19.875], [-3.664, 11.236, 20.038], [-6.47, 12.944, 19.832], [-9.307, 14.684, 20.136], [-0.804, 13.0, 20.06], [-3.616, 14.605, 19.288], [-6.411, 16.297, 19.615], [-9.336, 7.828, 19.547], [-0.763, 16.323, 19.596], [-3.594, 7.793, 20.109], [-5.75, 8.203, 23.121], [-8.603, 9.898, 23.121], [-0.043, 8.203, 23.121], [-2.896, 9.898, 23.121], [-5.75, 11.592, 23.121], [-8.603, 13.287, 23.121], [-0.043, 11.592, 23.121], [-2.896, 13.287, 23.121], [-5.75, 14.982, 23.121], [-8.603, 16.677, 23.121], [-0.043, 14.982, 23.121], [-2.896, 16.677, 23.121], [-7.652, 11.592, 25.981], [-10.505, 13.287, 25.981], [-1.945, 11.592, 25.981], [-4.799, 13.287, 25.981], [-7.652, 14.982, 25.981], [-10.505, 16.677, 25.981], [-1.945, 14.982, 25.981], [-4.799, 16.677, 25.981], [-7.652, 8.203, 25.981], [-10.505, 9.898, 25.981], [-1.945, 8.203, 25.981], [-4.799, 9.898, 25.981]]}, "structure_relaxed_by_DFT": {"cell_angstrom": [[0.0, 10.169, 0.0], [-11.413, 0.0, 0.0], [0.0, 0.0, 31.481]], "elements": ["O", "O", "Zr", "Zr", "Zr", "Zr", "O", "O", "O", "O", "O", "O", "O", "O", "O", "O", "O", "O", "Zr", "Zr", "Zr", "Zr", "O", "O", "O", "O", "Zr", "Zr", "Zr", "Zr", "O", "O", "O", "O", "O", "O", "O", "O", "O", "O", "O", "O", "Zr", "Zr", "Zr", "Zr", "O", "O", "O", "O", "Zr", "Zr", "Zr", "Zr", "O", "O", "O", "O", "O", "O", "O", "O", "O", "O", "O", "O", "Zr", "Zr", "Zr", "Zr", "O", "O", "O", "O", "Zr", "Zr", "Zr", "Zr", "O", "O", "O", "O", "O", "O", "O", "O", "O", "O", "O", "O", "Zr", "Zr", "Zr", "Zr", "O", "O", "Pb", "Pb", "Pb", "Pb", "Pb", "Pb", "Pb", "Pb", "Pb", "Pb", "Pb", "Pb", "Pb", "Pb", "Pb", "Pb", "Pb", "Pb", "Pb", "Pb", "Pb", "Pb", "Pb", "Pb", "Pb", "Pb", "Pb", "Pb", "Pb", "Pb", "Pb", "Pb", "Pb", "Pb", "Pb", "Pb", "Pb", "Pb", "Pb", "Pb", "Pb", "Pb", "Pb", "Pb", "Pb", "Pb", "Pb", "Pb"], "positions_angstrom": [[-1.14, 0.905, 5.537], [-1.14, 5.989, 5.537], [-11.19, 2.089, 6.309], [-11.19, 7.173, 6.309], [-5.427, 0.148, 6.143], [-5.427, 5.232, 6.143], [-6.975, 1.186, 5.5], [-6.975, 6.27, 5.5], [-3.834, 1.357, 6.306], [-3.834, 6.442, 6.306], [-3.708, 3.948, 6.546], [-3.708, 9.032, 6.546], [-9.582, 0.937, 6.485], [-9.582, 6.022, 6.485], [-9.53, 3.463, 6.622], [-9.53, 8.547, 6.622], [-6.193, 3.498, 6.89], [-6.193, 8.583, 6.89], [-7.883, 2.297, 6.917], [-7.883, 7.381, 6.917], [-2.206, 0.11, 7.046], [-2.206, 5.194, 7.046], [-0.918, 3.475, 7.254], [-0.918, 8.559, 7.254], [-5.745, 0.954, 7.963], [-5.745, 6.038, 7.963], [-4.341, 2.63, 7.973], [-4.341, 7.714, 7.973], [-9.827, 10.003, 8.22], [-9.827, 4.919, 8.22], [-0.275, 0.998, 8.043], [-0.275, 6.083, 8.043], [-8.247, 1.211, 8.626], [-8.247, 6.296, 8.626], [-8.144, 3.771, 8.846], [-8.144, 8.855, 8.846], [-2.832, 1.285, 8.72], [-2.832, 6.37, 8.72], [-2.765, 3.809, 9.026], [-2.765, 8.893, 9.026], [-10.61, 3.28, 9.332], [-10.61, 8.365, 9.332], [-1.084, 2.549, 9.271], [-1.084, 7.633, 9.271], [-6.64, 0.007, 9.559], [-6.64, 5.091, 9.559], [-5.507, 3.253, 9.575], [-5.507, 8.337, 9.575], [-10.095, 0.759, 10.3], [-10.1, 5.835, 10.287], [-8.911, 2.491, 10.352], [-8.916, 7.574, 10.358], [-2.997, 0.064, 10.61], [-3.002, 5.143, 10.606], [-4.9, 0.76, 10.561], [-4.904, 5.844, 10.556], [-1.352, 1.312, 10.907], [-1.35, 6.389, 10.899], [-1.26, 3.86, 11.167], [-1.257, 8.952, 11.153], [-7.382, 1.212, 11.074], [-7.38, 6.301, 11.061], [-7.266, 3.74, 11.267], [-7.261, 8.828, 11.28], [-3.812, 3.567, 11.855], [-3.81, 8.664, 11.859], [-5.647, 2.418, 11.672], [-5.645, 7.509, 11.668], [-11.158, 0.082, 11.955], [-11.16, 5.158, 11.947], [-9.763, 3.497, 11.965], [-9.771, 8.594, 11.949], [-3.192, 0.96, 12.668], [-3.218, 6.057, 12.632], [-1.906, 2.662, 12.802], [-1.91, 7.748, 12.782], [-7.606, 9.957, 12.94], [-7.632, 4.875, 12.912], [-9.324, 0.963, 13.027], [-9.347, 6.061, 12.954], [-5.969, 0.965, 13.253], [-6.0, 6.059, 13.234], [-5.932, 3.538, 13.41], [-5.915, 8.616, 13.423], [-0.398, 1.419, 13.353], [-0.42, 6.487, 13.343], [-0.283, 3.901, 13.611], [-0.288, 8.98, 13.586], [-8.513, 3.785, 14.38], [-8.492, 8.78, 14.358], [-10.112, 2.667, 13.841], [-10.143, 7.736, 13.816], [-4.336, 9.787, 13.685], [-4.37, 4.734, 13.652], [-2.918, 3.491, 14.351], [-2.917, 8.505, 14.348], [-7.619, 11.366, 16.946], [-10.465, 13.081, 17.106], [-1.901, 11.377, 16.938], [-4.795, 13.007, 16.838], [-7.648, 14.686, 16.698], [-10.415, 16.477, 16.838], [-1.792, 14.748, 16.346], [-4.735, 16.378, 16.647], [-7.511, 7.97, 16.499], [-10.507, 9.701, 16.877], [-1.954, 8.001, 16.698], [-4.741, 9.66, 16.968], [-6.477, 9.691, 19.676], [-9.334, 11.412, 19.764], [-0.775, 9.73, 19.736], [-3.636, 11.459, 19.745], [-6.484, 13.132, 19.776], [-9.317, 14.839, 19.779], [-0.803, 13.166, 19.768], [-3.589, 14.863, 19.33], [-6.42, 16.471, 19.53], [-9.298, 8.018, 19.477], [-0.766, 16.54, 19.541], [-3.599, 8.055, 19.79], [-5.684, 8.033, 22.745], [-8.537, 9.728, 22.745], [0.023, 8.033, 22.745], [-2.83, 9.728, 22.745], [-5.684, 11.423, 22.745], [-8.537, 13.118, 22.745], [0.023, 11.423, 22.745], [-2.83, 13.118, 22.745], [-5.684, 14.812, 22.745], [-8.537, 16.507, 22.745], [0.023, 14.812, 22.745], [-2.83, 16.507, 22.745], [-7.586, 11.423, 25.605], [-10.439, 13.118, 25.605], [-1.879, 11.423, 25.605], [-4.732, 13.118, 25.605], [-7.586, 14.812, 25.605], [-10.439, 16.507, 25.605], [-1.879, 14.812, 25.605], [-4.732, 16.507, 25.605], [-7.586, 8.033, 25.605], [-10.439, 9.728, 25.605], [-1.879, 8.033, 25.605], [-4.732, 9.728, 25.605]]}, "run_times": ["search of a film's placings with PET-MAD (144 atoms): 132 s on 16 vCPUs (AMD EPYC).", "r²SCAN+rVV10 relaxation of a slab, 5 runs (48 to 144 atoms): 48 to 855 s each on 16 vCPUs (AMD EPYC, Intel Xeon).", "r²SCAN+rVV10 levels of a slab (144 atoms): 117 s on 16 vCPUs (AMD EPYC)."]}